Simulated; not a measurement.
{"formula": "Sc5Co4Ag", "space_group": "P4/mmm", "property": "magnetic moments under pressure", "method": {"name": "r²SCAN, from cells of slightly less and more volume with the shape and atoms relaxed, at 0 K", "program": "dft", "known_error": "In our tests of r²SCAN on three strongly magnetic metals, the net moment's fall with pressure was within 12% of the measured one in two of them, but three times too small in YFe₂, and in 29 crystals whose d ln m/d ln V was 1 or more, another meta-GGA found no magnetic order in half, and typically differed by a factor of two in the rest."}, "notes": ["The remaining notes are on the crystal's structure and ground state.", "r²SCAN puts the magnetic metals Cr, Fe and Co too low in energy beside many of their compounds, so one that has been made can seem unstable, most of all where that element is among its competing phases.", "r²SCAN can give a metal moments that are too large, or that the real one lacks, and can choose the wrong order."], "structure": {"cell": {"a": 3.161, "c": 16.45}, "sites": [["Sc", "1a", 0, 0, 0], ["Sc", "2g", 0, 0, 0.1895], ["Sc", "2g", 0, 0, 0.3783], ["Co", "2h", 0.5, 0.5, 0.0956], ["Co", "2h", 0.5, 0.5, 0.2888], ["Ag", "1d", 0.5, 0.5, 0.5]], "relaxed_in": "r²SCAN", "starting_structure": "a calculated one from the Open Quantum Materials Database"}, "values": {"log_moment_slope_with_log_volume": 1.78, "hydrostatic_bulk_modulus_GPa": 94.7}, "ground_state": {"method": "r²SCAN", "program": "dft", "energy_above_hull_meV_per_atom": 2, "magnetic_order": "antiferromagnetic"}, "notes_on_the_results": {"notes": ["With 2% less and more volume (steps of 0.02 in ln V), and the shape and atoms relaxed, in the same magnetic order, the pressure changes by +1.98 and −1.81 GPa, which is a bulk modulus of 94.7 GPa. Each 1% of volume changes a by 0.32% and c by 0.36%.", "The integral of the spin density's size, which is 0.88 μB per atom, changes by −3.58% when squeezed and by +3.53% when stretched, so d ln m/d ln V is 1.78."]}, "run_times": {"this_property": ["r²SCAN relaxation in a fixed cell, 5 runs (20 atoms, 256 k-points, spin-polarised): from 38 s (1 step) to 90 s (4 steps) on 16 vCPUs (AMD EPYC), summing to 5.2 min."]}}